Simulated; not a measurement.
{"formula": "YbGa2", "space_group": "P6/mmm", "property": "electric field gradients and quadrupole couplings", "method": {"name": "r²SCAN", "program": "dft", "known_error": "In our tests on 74 crystals, 83 quadrupole couplings of various elements lay typically 10% from the measured ones, and within 25% four times in five, though small ones can be far off."}, "notes": ["The gradients are for atoms at rest. Vzz is the tensor's principal value of largest size. A coupling is the size of eQVzz/h, for the isotope's tabulated quadrupole moment Q (Stone, IAEA, INDC(NDS)-0833, 2021).", "Spin–orbit coupling is left out, which can move the gradients at and beside Yb. In our tests it moved some heavy elements' by next to nothing, and Bi's in Bi₂Se₃ by over half.", "The remaining notes are on the crystal's structure and ground state.", "A real form can lie above another if it is made at high pressure or temperature. DFT can also misrank two forms, as r²SCAN puts rutile above anatase, and hcp Co above bcc.", "r²SCAN binds trivalent Yb too weakly, by about 0.6 eV for each Yb atom beyond its usual error, and divalent YbCl₂ by 0.4, in our tests against measurement. It also puts Yb's filled 4f levels too high, which narrows the gap of a compound of divalent Yb or closes it."], "caution": "The crystal's structure or ground state is in some doubt; see the notes after the results.", "values": {"sites": {"Yb": {"Vzz_1e21_V_per_m2": null}, "Ga": {"Vzz_1e21_V_per_m2": 4.73, "asymmetry": 0.0, "Vzz_axis": "along c", "isotope": "69Ga", "quadrupole_coupling_size_MHz": 19.5, "highest_NQR_line_MHz": 9.77}}}, "structure": {"cell": {"a": 4.323, "c": 3.787}, "sites": [["Yb", "1a", 0, 0, 0], ["Ga", "2d", "1/3", "2/3", 0.5]], "relaxed_in": "r²SCAN", "starting_structure": "a calculated one from the Materials Project"}, "ground_state": {"method": "r²SCAN", "program": "dft", "energy_above_hull_meV_per_atom": 37, "magnetic_order": "none"}, "notes_on_the_results": {"notes": ["In 10²¹ V/m², Vzz comes out as +2.2 (asymmetry 0.00) at Yb. That isn't given as a value, since the f shell may be partly filled, and this calculation can't be relied on for which of its orbitals are filled.", "By Löwdin's projections, Ga's p orbital along the axis of Vzz holds 0.72 electrons, and the two across it 0.74 each on average. These counts move charge from anions to cations, so they compare only between sites with like neighbours, and to about 0.03 electron. In our tests an imbalance of under 0.2 electron followed the gradient poorly.", "The remaining notes are on the crystal's structure and ground state.", "The crystal lies 37 meV per atom above another structure of this formula, a measured one (COD 4303251) in space group P6_3/mmc.", "Spin–orbit coupling takes the ground state's density of states at the Fermi level from 0.67 to 1.27 per eV per atom. So large a change may come from a sharp peak, and is then unreliable."]}, "run_times": {"this_property": ["r²SCAN single point with electric field gradients (3 atoms, 20,280 k-points): 20 s on 16 vCPUs (AMD EPYC).", "r²SCAN single point with electric field gradients (3 atoms, 7,942 k-points): 27 s on 4 vCPUs (AMD EPYC).", "r²SCAN single point (3 atoms, 4,608 k-points): 25 s on 4 vCPUs (AMD EPYC).", "Together these used 8.8 vCPU-minutes."]}}